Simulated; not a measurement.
{"formula": "LiGeN", "space_group": "P6_3mc", "property": "Bader charges", "method": {"name": "r²SCAN+rVV10, with Bader's analysis of the density", "program": "our DFT code", "known_error": "In our tests on over 100 crystals, our DFT code's and VASP's mean charges of an element differed by 0.01 e in the median, and by about 0.3 e at most, in perchlorates, where our DFT code's match a calculation with all the electrons."}, "notes": ["A Bader charge is not an oxidation state: in a salt it's usually smaller, and in an alloy it also counts how the atoms share the space.", "Our own script averages the atoms' charges, and gives any maximum of the density on a bond between two like atoms of a non-metal or metalloid to those atoms.", "The remaining notes are on the crystal's structure and ground state.", "The gap in r²SCAN+rVV10 is typically 20 to 30% too narrow, by our tests."], "structure": {"cell": {"a": 2.98, "c": 9.299}, "sites": [["Li", "2b", "1/3", "2/3", 0], ["Ge", "2a", 0, 0, 0.2456], ["N", "2b", "1/3", "2/3", 0.6412]], "relaxed_in": "r²SCAN+rVV10", "starting_structure": "a calculated one from the Materials Project"}, "values": {"mean_charges_e": {"Li": 0.89, "Ge": 0.86, "N": -1.74}, "mean_basin_volumes_Å3": {"Li": 3.4, "Ge": 17.6, "N": 14.8}}, "ground_state": {"method": "r²SCAN+rVV10", "program": "our DFT code", "energy_above_hull_meV_per_atom": 99, "magnetic_order": "none"}, "run_times": {"this_property": ["Our DFT code, r²SCAN+rVV10 single point with Bader charges (6 atoms, 588 k-points): 26 s on 4 vCPUs (Intel Xeon)."]}}